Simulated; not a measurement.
{"formula": "Ba3NiSb2O9", "space_group": "P6_3/mmc", "property": "dielectric response", "method": {"name": "r²SCAN+U (U = 2.4 eV on Ni) finite displacements for the vibrations and the Born charges, by forces and Berry phases, and HSE06 perturbation theory for the electronic permittivity, at 0 K, in its magnetic order and averaged over that order's domains", "program": "dft", "known_error": "In our tests of this method on magnetic insulators in which HSE06 gave a value, most of them with a U, the electronic permittivity was typically 5% from the measured one (12 crystals, whose mean errors reached 10%), and the static one typically 7% (15, many measured at room temperature, whose mean errors reached 21%)."}, "notes": ["The indices and the reflectance, at normal incidence, hold well below the gap and above the vibrations, and the polarisability is by Clausius and Mossotti's relation. A single permittivity is a mean over directions, and the single index and the reflectance follow from the mean electronic permittivity. The principal indices are listed lowest first, and the birefringence is their spread.", "Tensors have x along a and y in the plane of a and b, and a Born tensor is that of the atom at its site's listed position, with a row for each direction of the field. An element's sites are numbered in the structure's order.", "The listed frequencies are harmonic, at Γ and transverse, with each degenerate set given once. Stability away from Γ wasn't calculated.", "The values leave out spin–orbit coupling.", "The remaining notes are on the crystal's structure and ground state.", "In our tests on oxides of divalent Mn or Ni, the gap in r²SCAN with a U was mostly too narrow, by up to 1.8 eV.", "r²SCAN+U can choose the wrong magnetic order, or give one to a crystal that really has none."], "caution": "Some of these results are doubtful; see the notes after them.", "values": {"static_permittivity": 17.1, "electronic_permittivity": 3.83, "ionic_permittivity": 13.3, "refractive_index": 1.96, "principal_refractive_indices": [1.946, 1.946, 1.977], "birefringence": 0.032, "reflectance_below_the_gap": 0.105, "electronic_polarisability_Å3_per_formula_unit": 24.8, "static_permittivity_tensor": [[15.8, 0, 0], [0, 15.8, 0], [0, 0, 19.6]], "electronic_permittivity_tensor": [[3.79, 0, 0], [0, 3.79, 0], [0, 0, 3.91]], "born_charges_e": [{"site": "Ba1", "mean": 2.74, "tensor": [[2.8, 0, 0], [0, 2.8, 0], [0, 0, 2.61]]}, {"site": "Ba2", "mean": 2.82, "tensor": [[2.87, 0, 0], [0, 2.87, 0], [0, 0, 2.72]]}, {"site": "Ni", "mean": 2.58, "tensor": [[2.61, 0, 0], [0, 2.61, 0], [0, 0, 2.52]]}, {"site": "Sb", "mean": 4.24, "tensor": [[3.92, 0, 0], [0, 3.92, 0], [0, 0, 4.88]]}, {"site": "O1", "mean": -2.12, "tensor": [[-1.77, 0, 0], [0, -2.06, 0], [0, 0, -2.54]]}, {"site": "O2", "mean": -2.18, "tensor": [[-1.81, 0, 0], [0, -2.6, -0.48], [0, -0.49, -2.12]]}], "infrared_active_frequencies_cm-1": [94, 100, 107, 123, 193, 213, 223, 277, 286, 388, 492, 505, 656, 707], "permittivity_that_each_adds": [0.01, 2.97, 0.65, 4.12, 0.2, 1.33, 0.61, 0.51, 1.25, 0.68, 0.12, 0.33, 0.41, 0.07], "other_optical_frequencies_cm-1": [48, 53, 55, 64, 84, 94, 95, 101, 106, 110, 118, 121, 121, 136, 145, 167, 179, 185, 206, 207, 232, 233, 239, 269, 282, 302, 304, 311, 356, 381, 386, 395, 416, 417, 491, 584, 615, 616, 634, 636, 657, 743, 756, 761], "highest_polar_longitudinal_frequency_cm-1": 740}, "measured": ["Measured: static permittivity 14 (ceramic, at 7.8 GHz)."], "structure": {"cell": {"a": 5.85, "c": 14.449}, "sites": [["Ba", "2b", 0, 0, 0.25], ["Ba", "4f", "1/3", "2/3", 0.0876], ["Ni", "2a", 0, 0, 0], ["Sb", "4f", "1/3", "2/3", 0.6513], ["O", "6h", 0.5183, 0.0366, 0.25], ["O", "12k", 0.1689, 0.3378, 0.5838]], "relaxed_in": "r²SCAN+U (U = 2.4 eV on Ni)", "starting_structure": "a calculated one from the Materials Project"}, "ground_state": {"method": "r²SCAN+U", "program": "dft", "energy_above_hull_meV_per_atom": 0, "magnetic_order": "antiferromagnetic"}, "notes_on_the_results": {"notes": ["Perturbation theory here doesn't take r²SCAN with spin, so the electronic permittivity is HSE06's, on the same structure. The field's k-mesh was a little too coarse. So HSE06's response is corrected by half of the change that PBEsol+U shows from that mesh to a converged one, since HSE06's electronic permittivity changed by about that share in our tests. Uncorrected, the mean electronic permittivity is 3.80.", "Of the 13.3 that the ions add to the mean permittivity, 4.12 comes from the vibration at 123 cm⁻¹ (kinetic energy 54% Ba, 20% Sb and 19% O), 2.97 from that at 100 cm⁻¹ (52% Ba, 25% Sb and 19% O) and 1.33 from that at 213 cm⁻¹ (84% Ni). The polar vibrations' mean frequency, weighted by what each adds and taken over inverse squares, is 137 cm⁻¹.", "The lowest optical vibration's kinetic energy is 59% O, 21% Sb and 20% Ba, and the highest one's 94% O.", "The structure's symmetry forbids piezoelectricity.", "For comparison, the crystal was relaxed again and calculated wholly in PBEsol, with a U of 6.2 eV on Ni. Its volume there is 1.3% smaller. That gives a mean electronic permittivity of 4.39 and no firm static one, with the lowest vibration at 32i cm⁻¹. That relaxation, and any run in PBEsol with phonons or Berry phases, count in this record's times, but not in its values.", "The remaining notes are on the crystal's structure and ground state.", "A non-collinear magnetic order, of which none was calculated, is likely to be lower."]}, "run_times": {"this_property": ["r²SCAN+U finite-difference Γ-point phonons with their ground state (60 atoms, 12 k-points, spin-polarised): 87 min on 16 vCPUs (AMD EPYC).", "r²SCAN+U single point with Berry-phase polarisation, 31 runs (60 atoms, 24 k-points, spin-polarised): 6.2 to 14 min each on 16 vCPUs, summing to 5.1 h.", "HSE06 single point (60 atoms, 4 k-points, spin-polarised): 50 s on 16 vCPUs (AMD EPYC).", "HSE06 DFPT permittivity and Born charges with their ground state (60 atoms, 4 k-points, spin-polarised): 61 min on 32 vCPUs (AMD EPYC).", "PBEsol+U single point, 3 runs (60 atoms, spin-polarised): from 19 s (12 k-points) to 44 s (48 k-points) on 16 vCPUs (AMD EPYC), summing to 94 s.", "PBEsol+U single point with band energies, 4 runs (60 atoms, 48 k-points, spin-polarised): from 59 s (bands at 14 k-points) to 99 s (bands at 39 k-points) on 16 vCPUs (AMD EPYC), summing to 5.0 min.", "PBEsol+U DFPT permittivity and Born charges with their ground state (60 atoms, 4 k-points, spin-polarised): 8.1 min on 16 vCPUs (AMD EPYC).", "PBEsol+U DFPT permittivity and Born charges with their ground state (60 atoms, 24 k-points, 64-point k-mesh for the field's response in a reduced basis, spin-polarised): 18 min on 32 vCPUs (AMD EPYC).", "PBEsol+U relaxation (60 atoms, 12 k-points, spin-polarised, 6 steps): 34 s on 16 vCPUs (AMD EPYC).", "PBEsol+U DFPT Γ-point phonons, permittivity and Born charges with their ground state (60 atoms, 24 k-points, 128-point k-mesh for the field's response in a reduced basis, spin-polarised): 2.9 h on 32 vCPUs (AMD EPYC).", "Together these used 245 vCPU-hours."]}}